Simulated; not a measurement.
{"formula": "GaSeCl", "space_group": "Pmn2_1", "property": "electric field gradients and quadrupole couplings", "method": {"name": "r²SCAN+rVV10", "program": "dft", "known_error": "In our tests on 74 crystals, 83 quadrupole couplings of various elements lay typically 10% from the measured ones, and within 25% four times in five, though small ones can be far off."}, "notes": ["The gradients are for atoms at rest. Vzz is the tensor's principal value of largest size. A coupling is the size of eQVzz/h, for the isotope's tabulated quadrupole moment Q (Stone, IAEA, INDC(NDS)-0833, 2021).", "The remaining notes are on the crystal's structure and ground state.", "The gap in r²SCAN+rVV10 is typically 20 to 30% too narrow, by our tests."], "structure": {"cell": {"a": 3.793, "b": 7.459, "c": 5.437}, "sites": [["Ga", "2a", 0, 0.1253, 0], ["Se", "2a", 0, 0.8438, 0.2223], ["Cl", "2a", 0, 0.358, 0.2338]], "relaxed_in": "r²SCAN+rVV10", "starting_structure": "a calculated one from the Alexandria database"}, "values": {"sites": {"Ga": {"Vzz_1e21_V_per_m2": -3.11, "asymmetry": 0.57, "isotope": "69Ga", "quadrupole_coupling_size_MHz": 12.9, "highest_NQR_line_MHz": 6.77}, "Se": {"Vzz_1e21_V_per_m2": -15.3, "asymmetry": 0.1}, "Cl": {"Vzz_1e21_V_per_m2": 19.1, "asymmetry": 0.02, "Vzz_axis": "towards a neighbouring Ga", "isotope": "35Cl", "quadrupole_coupling_size_MHz": 37.7, "highest_NQR_line_MHz": 18.9}}}, "ground_state": {"method": "r²SCAN+rVV10", "program": "dft", "energy_above_hull_meV_per_atom": 0, "magnetic_order": "none"}, "notes_on_the_results": {"notes": ["Among the atoms of Cl, Vzz lies along 2 different directions.", "By Löwdin's projections, Cl's p orbital along the axis of Vzz holds 1.59 electrons, and the two across it 1.90 each on average. These counts move charge from anions to cations, so they compare only between sites with like neighbours, and to about 0.03 electron. In our tests such counts followed large changes of a gradient, but not always those of about 10%."]}, "run_times": {"this_property": ["r²SCAN+rVV10 single point with electric field gradients (6 atoms, 240 k-points): 26 s on 4 vCPUs (Intel Xeon).", "r²SCAN+rVV10 single point (6 atoms, 240 k-points): 26 s on 4 vCPUs (Intel Xeon).", "Together these used 3.5 vCPU-minutes."]}}